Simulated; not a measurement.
{"subject": "A step of wet etching: the Si–C bond of Si(OSiH₃)₃–CH₃, attacked in water by NH₂O⁻, with 3 further water molecules", "context": "The cluster is a free molecule that stands for one site of a low-k organosilicate, with no lattice to hold it. The etchant is met in alkalis with hydroxylamine. Clusters and etchants are crossed systematically, so this needn't be a workable etch, and one step's rate isn't a film's etch rate.", "cluster_smiles": "[SiH3]O[Si:1](O[SiH3])(O[SiH3])[CH3:2]", "etchant_smiles": "[O-:3]N", "numbered_atoms": "1 is the centre, 2 leaves it, and 3 or an atom like it attacks. Protons on N, O, S and halogens are free to move, so the names are of the starting forms.", "total_charge": -1, "method": {"search": "A learned potential (OrbMol-v2), with a correction for the solvent that we fitted to DFT, searched at random for the complexes, intermediates and saddles, with protons passing directly or by way of the other molecules. It kept only paths on which the named etchant breaks the named bond, though a water may bind the centre too, and which leave the cluster's other bonds whole. So an attack by another of the molecules, on another bond or on a capping group may be faster. Most of that search ran on a quicker network that we taught to copy the potential, which then refined the lowest. All structures are closed shells, so no path by way of radicals, or of the solid's own electrons and holes, was searched.", "structures_and_vibrations": "B3LYP-D4 in PySCF, in a C-PCM continuum of water with SMD's radii (but at least 2 Å for metals), then converged the lowest candidates, followed each saddle downhill to both its ends by relaxations in short steps, and gave the vibrations, by differences of its forces. Its basis is def2-SVP on H to F, and def2-TZVP on heavier atoms without the main groups' f functions, with diffuse functions on N, chalcogens and halogens. Every structure, vibration and energy here is from DFT or beyond. ", "energies": "Final energies are single points by PySCF, in the def2-TZVPD basis with density fitting, in SMD's continuum of water at 25 °C, with SMD18's radii for Br and I and at least 2 Å for each metal. Elements past Kr have def2's scalar-relativistic core potentials, and there is no other relativity, no spin–orbit coupling and no counterpoise correction. The second continuum is C-PCM, with 1.2 times the van der Waals radii (1.32 Å for H, and at least 2.4 Å for metals) and no surface tensions. The values in a vacuum are on the same structures. There most ions with two or more negative charges don't bind their last electrons, which only the basis holds in. CCSD(T) is a composite estimate of its basis limit in a vacuum, with ωB97M-V's solvation energy added: Hartree–Fock in quadruple zeta, MP2's correlation extrapolated from triple and quadruple zeta (both by PySCF), and Psi4's DLPNO-CCSD(T) less its local MP2 in triple zeta, with its normal cut-offs, but for a tight one on pairs and looser ones on triples. The bases are jun-cc-pV(n+d)Z for H, B to F and Al to Cl, cc-pwCVnZ for the d block, and aug-cc-pwCVnZ less its highest diffuse shell for the heavier p block, with core potentials from Cu on. The d block's outer cores and the heavier p block's d shells are correlated, and other cores are frozen. On 14 small reactions of ours, the local approximation was 0.014 eV (0.6% of their mean size) from canonical CCSD(T) on average, and at most 0.04 eV (3%), and bound every complex a little too weakly.", "charges_and_bond_orders": "Charges, Wiberg's bond orders (both in intrinsic atomic orbitals) and frontier levels are ωB97M-V's in SMD. Atoms are numbered by their lines in that point's own structure, and angles are in degrees.", "free_energies": "A free energy adds to each method's energy the zero-point and thermal terms of a rigid rotor and harmonic oscillator, with Grimme's free-rotor entropy for soft modes, at 1 mol/L. Each state is the lowest arrangement that was found for it, with no symmetry number or entropy of conformers, so values are for one bond. Changes of conformer and of hydrogen bonds, the moves of protons away from an intermediate's centre or within the reactants' and products' complexes, and a metal's uptake of water are all taken to be fast.", "barriers_and_rates": "The barrier is the largest rise in free energy along the path, from the separate reactants, their complex, or any intermediate that is reached before that rise's top. B3LYP-D4, with estimated thermal terms, judges which minima off the path are so reached. But where such a minimum seemed deep enough to raise the barrier, and its way in lay within about 30 kJ/mol of that top, ωB97M-V at 25 °C settles it for all methods. Every method's barrier is along the path that is lowest by ωB97M-V, which needn't be its own lowest. Rates are Eyring's, with no tunnelling or recrossing. The continuum is that of pure water at 25 °C at every temperature, which is a rough stand-in for a hot or concentrated bath, and its own entropy is counted in the energy. Bringing molecules together costs a gas's entropy here, so a barrier from the separate reactants probably grows too fast with temperature, by roughly 15 kJ/mol in 100 K, and these rates give no reliable activation energy."}, "known_errors": "These calculations missed their check against measurements, in every method. On 31 measured rates of molecules in water, ωB97M-V's barriers are 13 kJ/mol (17%) off on average, which is over a hundredfold in rate. It orders 49 of 53 clearly different pairs of molecules' rates rightly, but its differences are about as far off as the measured ones are large. Against 19 etch rates of Si, Ge and their compounds, each taken as one site's barrier, it's 27 kJ/mol (30%) off, and orders only 16 of 21 clear pairs rightly, so it doesn't predict selectivities. Its 22 activation energies are 30 kJ/mol (51%) too low on average. No molecule tested an oxidation, fluoride's attack on Si, or any bond of Si or Ge but Si–O, and nothing tested HfO₂, ZrO₂, a low-k film or any III–V compound but AlN. In our own tests, three new searches in place of the one, with an earlier and less thorough way of following them up, moved 102 barriers by 4 kJ/mol (6%) on average, 13 of them by over 10, and by at most 26. Converging and vibrating the structures again in a triple-zeta basis on every atom moved 21 smaller cases' barriers by 1.2 kJ/mol (1.4%) on average, and by at most 4. The forces leave out the grid's response. Adding it, on a finer grid, moved 34 structures' free energies by 0.3 kJ/mol on average (0.4% of a typical barrier), and by at most 3.", "separate_reactants": {"about": "The zero of every level is the cluster alone at 1 mol/L, and the etchant together with its waters at 1 mol/L, each in the continuum. The etchant's waters are arranged as in a further search, for forms with fewer hydrogen bonds, whose softer vibrations lower the free energy. ", "cluster": {"centre": "Si2", "centre's_charge": 1.84, "centre's_neighbours": [{"atoms": "Si2–C1", "group": "CH₃, which leaves", "length_ang": 1.834, "bond_order": 0.82, "charge": -0.93}, {"atoms": "Si2–O3", "group": "O(Si)", "length_ang": 1.637, "bond_order": 0.72, "charge": -1.01, "hydrogen_bonds_accepted": 0, "angle_from_the_leaving_atom": 111}, {"atoms": "Si2–O5", "group": "O(Si)", "length_ang": 1.637, "bond_order": 0.72, "charge": -1.01, "hydrogen_bonds_accepted": 0, "angle_from_the_leaving_atom": 111}, {"atoms": "Si2–O7", "group": "O(Si)", "length_ang": 1.637, "bond_order": 0.72, "charge": -1.01, "hydrogen_bonds_accepted": 0, "angle_from_the_leaving_atom": 111}], "highest_filled_eV": -10.901, "lowest_empty_eV": 0.839}, "etchant_with_its_waters": {"molecules": "H₂NO⁻ + 3 H₂O", "highest_filled_eV": -8.154, "imaginary_modes_counted_as_real_per_cm": ["20i"]}}, "mechanism": "associative: the centre takes a new group, and the bond breaks afterwards", "lowest_path_found": [{"point": "the reactants' complex", "molecules": "Si₄CH₁₂O₃ + H₂NO⁻ + 3 H₂O", "free_energy_at_25_C_kJ_per_mol": {"ωB97M-V": 42.1, "PBE0-D3(BJ)": 42.3, "r²SCAN-D4": 37.3, "LC-ωPBE-D3(BJ)": 45.0, "ωB97M-V in C-PCM": 50.9}, "energy_without_thermal_terms_by_ωB97M-V_kJ_per_mol": -34.2, "centre": "Si3", "centre's_charge": 1.83, "centre's_neighbours": [{"atoms": "Si3–C8", "group": "CH₃, which leaves", "length_ang": 1.839, "bond_order": 0.81, "charge": -0.94}, {"atoms": "Si3–O2", "group": "O(Si)", "length_ang": 1.64, "bond_order": 0.72, "charge": -1.0, "hydrogen_bonds_accepted": 1, "angle_from_the_leaving_atom": 111}, {"atoms": "Si3–O4", "group": "O(Si)", "length_ang": 1.631, "bond_order": 0.73, "charge": -1.0, "hydrogen_bonds_accepted": 0, "angle_from_the_leaving_atom": 112}, {"atoms": "Si3–O6", "group": "O(Si)", "length_ang": 1.635, "bond_order": 0.72, "charge": -1.0, "hydrogen_bonds_accepted": 1, "angle_from_the_leaving_atom": 112}]}, {"point": "saddle 1", "what": "Between the two ends of its descents, Si3–O11 forms.", "unstable_mode_per_cm": "118i", "that_mode_mostly_changes": ["Si3–O11"], "free_energy_at_25_C_kJ_per_mol": {"ωB97M-V": 65.2, "PBE0-D3(BJ)": 73.2, "r²SCAN-D4": 65.7, "LC-ωPBE-D3(BJ)": 74.2, "ωB97M-V in C-PCM": 62.4}, "energy_without_thermal_terms_by_ωB97M-V_kJ_per_mol": -18.9, "centre": "Si3", "centre's_charge": 1.79, "centre's_neighbours": [{"atoms": "Si3–C8", "group": "CH₃, which leaves", "length_ang": 1.851, "bond_order": 0.81, "charge": -0.91}, {"atoms": "Si3–O2", "group": "O(Si)", "length_ang": 1.653, "bond_order": 0.69, "charge": -1.0, "hydrogen_bonds_accepted": 1, "angle_from_the_leaving_atom": 118}, {"atoms": "Si3–O4", "group": "O(Si)", "length_ang": 1.644, "bond_order": 0.72, "charge": -1.0, "hydrogen_bonds_accepted": 0, "angle_from_the_leaving_atom": 118}, {"atoms": "Si3–O6", "group": "O(Si)", "length_ang": 1.687, "bond_order": 0.64, "charge": -1.02, "hydrogen_bonds_accepted": 0, "angle_from_the_leaving_atom": 103}, {"atoms": "Si3–O11", "group": "OH", "length_ang": 2.513, "bond_order": 0.15, "charge": -0.89, "hydrogen_bonds_accepted": 2, "angle_from_the_leaving_atom": 81}]}, {"point": "intermediate 1", "what": "an adduct", "molecules": "Si₄CH₁₃O₄⁻ + H₃NO + 2 H₂O", "free_energy_at_25_C_kJ_per_mol": {"ωB97M-V": 33.5, "PBE0-D3(BJ)": 42.1, "r²SCAN-D4": 39.1, "LC-ωPBE-D3(BJ)": 40.1, "ωB97M-V in C-PCM": 27.4}, "energy_without_thermal_terms_by_ωB97M-V_kJ_per_mol": -59.0, "centre": "Si3", "centre's_charge": 1.75, "centre's_neighbours": [{"atoms": "Si3–C8", "group": "CH₃, which leaves", "length_ang": 1.881, "bond_order": 0.77, "charge": -0.9}, {"atoms": "Si3–O2", "group": "O(Si)", "length_ang": 1.714, "bond_order": 0.63, "charge": -0.99, "hydrogen_bonds_accepted": 1, "angle_from_the_leaving_atom": 123}, {"atoms": "Si3–O4", "group": "O(Si)", "length_ang": 1.851, "bond_order": 0.45, "charge": -1.02, "hydrogen_bonds_accepted": 0, "angle_from_the_leaving_atom": 91}, {"atoms": "Si3–O6", "group": "O(Si)", "length_ang": 1.706, "bond_order": 0.63, "charge": -0.99, "hydrogen_bonds_accepted": 1, "angle_from_the_leaving_atom": 122}, {"atoms": "Si3–O12", "group": "OH", "length_ang": 1.754, "bond_order": 0.59, "charge": -0.91, "hydrogen_bonds_accepted": 1, "angle_from_the_leaving_atom": 93}], "imaginary_modes_counted_as_real_per_cm": ["8i"]}, {"point": "saddle 2", "what": "Between the two ends of its descents, Si3–O9 forms.", "unstable_mode_per_cm": "96i", "that_mode_mostly_changes": ["Si3–O9"], "free_energy_at_25_C_kJ_per_mol": {"ωB97M-V": 74.9, "PBE0-D3(BJ)": 89.8, "r²SCAN-D4": 78.0, "LC-ωPBE-D3(BJ)": 82.7, "ωB97M-V in C-PCM": 83.2}, "energy_without_thermal_terms_by_ωB97M-V_kJ_per_mol": -13.8, "centre": "Si3", "centre's_charge": 1.72, "centre's_neighbours": [{"atoms": "Si3–C8", "group": "CH₃, which leaves", "length_ang": 1.903, "bond_order": 0.72, "charge": -0.91}, {"atoms": "Si3–O2", "group": "O(Si)", "length_ang": 1.79, "bond_order": 0.52, "charge": -1.0, "hydrogen_bonds_accepted": 1, "angle_from_the_leaving_atom": 100}, {"atoms": "Si3–O4", "group": "O(Si)", "length_ang": 1.779, "bond_order": 0.54, "charge": -0.99, "hydrogen_bonds_accepted": 1, "angle_from_the_leaving_atom": 99}, {"atoms": "Si3–O6", "group": "O(Si)", "length_ang": 1.759, "bond_order": 0.55, "charge": -1.01, "hydrogen_bonds_accepted": 0, "angle_from_the_leaving_atom": 99}, {"atoms": "Si3–O9", "group": "O(N)", "length_ang": 2.397, "bond_order": 0.19, "charge": -0.64, "hydrogen_bonds_accepted": 1, "angle_from_the_leaving_atom": 179}, {"atoms": "Si3–O12", "group": "OH", "length_ang": 1.746, "bond_order": 0.61, "charge": -0.94, "hydrogen_bonds_accepted": 0, "angle_from_the_leaving_atom": 99}], "other_imaginary_modes_counted_as_real_per_cm": ["10i"]}, {"point": "intermediate 2", "what": "an adduct", "molecules": "Si₄CH₁₆NO₅⁻ + 2 H₂O", "free_energy_at_25_C_kJ_per_mol": {"ωB97M-V": 64.9, "PBE0-D3(BJ)": 78.1, "r²SCAN-D4": 68.0, "LC-ωPBE-D3(BJ)": 71.5, "ωB97M-V in C-PCM": 65.7}, "energy_without_thermal_terms_by_ωB97M-V_kJ_per_mol": -34.7, "centre": "Si3", "centre's_charge": 1.69, "centre's_neighbours": [{"atoms": "Si3–C8", "group": "CH₃, which leaves", "length_ang": 1.926, "bond_order": 0.7, "charge": -0.89}, {"atoms": "Si3–O2", "group": "O(Si)", "length_ang": 1.829, "bond_order": 0.48, "charge": -1.0, "hydrogen_bonds_accepted": 0, "angle_from_the_leaving_atom": 173}, {"atoms": "Si3–O4", "group": "O(Si)", "length_ang": 1.809, "bond_order": 0.49, "charge": -0.99, "hydrogen_bonds_accepted": 1, "angle_from_the_leaving_atom": 96}, {"atoms": "Si3–O6", "group": "O(Si)", "length_ang": 1.808, "bond_order": 0.5, "charge": -1.03, "hydrogen_bonds_accepted": 0, "angle_from_the_leaving_atom": 90}, {"atoms": "Si3–O9", "group": "O(N)", "length_ang": 1.896, "bond_order": 0.45, "charge": -0.64, "hydrogen_bonds_accepted": 0, "angle_from_the_leaving_atom": 88}, {"atoms": "Si3–O11", "group": "OH", "length_ang": 1.808, "bond_order": 0.53, "charge": -0.89, "hydrogen_bonds_accepted": 1, "angle_from_the_leaving_atom": 94}]}, {"point": "saddle 3", "what": "Between the two ends of its descents, Si3–C8 breaks and H26 moves from N10 to C8.", "unstable_mode_per_cm": "812i", "that_mode_mostly_changes": ["C8–H26", "N10–H26"], "free_energy_at_25_C_kJ_per_mol": {"ωB97M-V": 129.7, "PBE0-D3(BJ)": 136.8, "r²SCAN-D4": 120.4, "LC-ωPBE-D3(BJ)": 138.3, "ωB97M-V in C-PCM": 132.6}, "energy_without_thermal_terms_by_ωB97M-V_kJ_per_mol": 42.5, "centre": "Si3", "centre's_charge": 1.74, "centre's_neighbours": [{"atoms": "Si3–C8", "group": "CH₃, which leaves", "length_ang": 2.446, "bond_order": 0.32, "charge": -0.93}, {"atoms": "Si3–O2", "group": "O(Si)", "length_ang": 1.754, "bond_order": 0.55, "charge": -1.0, "hydrogen_bonds_accepted": 0, "angle_from_the_leaving_atom": 86}, {"atoms": "Si3–O4", "group": "O(Si)", "length_ang": 1.725, "bond_order": 0.58, "charge": -1.03, "hydrogen_bonds_accepted": 0, "angle_from_the_leaving_atom": 177}, {"atoms": "Si3–O6", "group": "O(Si)", "length_ang": 1.739, "bond_order": 0.58, "charge": -1.03, "hydrogen_bonds_accepted": 0, "angle_from_the_leaving_atom": 86}, {"atoms": "Si3–O9", "group": "O(N)", "length_ang": 1.852, "bond_order": 0.48, "charge": -0.59, "hydrogen_bonds_accepted": 1, "angle_from_the_leaving_atom": 89}, {"atoms": "Si3–O12", "group": "OH", "length_ang": 1.762, "bond_order": 0.57, "charge": -0.89, "hydrogen_bonds_accepted": 1, "angle_from_the_leaving_atom": 86}], "other_changing_bonds": [{"atoms": "C8–H26", "length_ang": 1.507, "bond_order": 0.31}, {"atoms": "N10–H26", "length_ang": 1.189, "bond_order": 0.53}], "other_imaginary_modes_counted_as_real_per_cm": ["60i"]}, {"point": "the products' complex", "molecules": "Si₄H₁₂NO₅⁻ + CH₄ + 2 H₂O", "free_energy_at_25_C_kJ_per_mol": {"ωB97M-V": -85.5, "PBE0-D3(BJ)": -67.2, "r²SCAN-D4": -82.6, "LC-ωPBE-D3(BJ)": -74.9, "ωB97M-V in C-PCM": -89.3}, "energy_without_thermal_terms_by_ωB97M-V_kJ_per_mol": -167.6, "centre": "Si3", "centre's_charge": 1.84, "centre's_neighbours": [{"atoms": "Si3–C8", "group": "CH₄, which leaves", "length_ang": 4.186, "bond_order": 0, "charge": -0.67}, {"atoms": "Si3–O2", "group": "O(Si)", "length_ang": 1.692, "bond_order": 0.62, "charge": -1.0, "hydrogen_bonds_accepted": 1}, {"atoms": "Si3–O4", "group": "O(Si)", "length_ang": 1.765, "bond_order": 0.52, "charge": -1.02, "hydrogen_bonds_accepted": 0}, {"atoms": "Si3–O6", "group": "O(Si)", "length_ang": 1.681, "bond_order": 0.65, "charge": -1.02, "hydrogen_bonds_accepted": 0}, {"atoms": "Si3–O9", "group": "O(N)", "length_ang": 1.802, "bond_order": 0.51, "charge": -0.63, "hydrogen_bonds_accepted": 1}, {"atoms": "Si3–O12", "group": "OH", "length_ang": 1.679, "bond_order": 0.71, "charge": -0.92, "hydrogen_bonds_accepted": 0}]}], "barrier": {"at_25_C_kJ_per_mol": {"ωB97M-V": 129.7, "PBE0-D3(BJ)": 136.8, "r²SCAN-D4": 120.4, "LC-ωPBE-D3(BJ)": 138.3, "ωB97M-V in C-PCM": 132.6}, "range_over_the_methods_kJ_per_mol": 17.9, "that_range_as_percent_of_ωB97M-V's_barrier": 14, "by_ωB97M-V_it_runs": "from the separate reactants to saddle 3", "its_parts_by_ωB97M-V_kJ_per_mol": {"energy_in_a_vacuum": -8.7, "the_continuum": 51.2, "zero_point_energy": 13.8, "thermal_enthalpy": -9.6, "minus_T_times_entropy": 82.9}, "the_same_rise_by_the_structures'_B3LYP-D4_kJ_per_mol": 165.5}, "rates": [{"celsius": 25, "barrier_by_ωB97M-V_kJ_per_mol": 129.7, "log10_of_the_rate_per_second_with_1_mol_per_L_of_etchant": {"ωB97M-V": -9.9, "PBE0-D3(BJ)": -11.2, "r²SCAN-D4": -8.3, "LC-ωPBE-D3(BJ)": -11.4, "ωB97M-V in C-PCM": -10.4}, "log10_of_the_dilute_rate_constant_from_the_separate_reactants_by_ωB97M-V_L_per_mol_s": -9.9}, {"celsius": 80, "barrier_by_ωB97M-V_kJ_per_mol": 143.5, "log10_of_the_rate_per_second_with_1_mol_per_L_of_etchant": {"ωB97M-V": -8.4, "PBE0-D3(BJ)": -9.4, "r²SCAN-D4": -7.0, "LC-ωPBE-D3(BJ)": -9.6, "ωB97M-V in C-PCM": -8.8}}], "other_minima": [{"point": "intermediate 3", "what": "an adduct", "molecules": "Si₄CH₁₄NO₄⁻ + 3 H₂O", "free_energy_at_25_C_kJ_per_mol": {"ωB97M-V": 11.5, "PBE0-D3(BJ)": 21.1, "r²SCAN-D4": 14.8, "LC-ωPBE-D3(BJ)": 18.1, "ωB97M-V in C-PCM": 12.8}, "energy_without_thermal_terms_by_ωB97M-V_kJ_per_mol": -71.6, "centre": "Si3", "centre's_charge": 1.74, "centre's_neighbours": [{"atoms": "Si3–C8", "group": "CH₃, which leaves", "length_ang": 1.878, "bond_order": 0.77, "charge": -0.91}, {"atoms": "Si3–O2", "group": "O(Si)", "length_ang": 1.688, "bond_order": 0.66, "charge": -1.01, "hydrogen_bonds_accepted": 0, "angle_from_the_leaving_atom": 122}, {"atoms": "Si3–O4", "group": "O(Si)", "length_ang": 1.689, "bond_order": 0.66, "charge": -1.01, "hydrogen_bonds_accepted": 0, "angle_from_the_leaving_atom": 122}, {"atoms": "Si3–O6", "group": "O(Si)", "length_ang": 1.792, "bond_order": 0.5, "charge": -1.02, "hydrogen_bonds_accepted": 0, "angle_from_the_leaving_atom": 94}, {"atoms": "Si3–O9", "group": "O(N)", "length_ang": 1.838, "bond_order": 0.47, "charge": -0.59, "hydrogen_bonds_accepted": 2, "angle_from_the_leaving_atom": 89}], "imaginary_modes_counted_as_real_per_cm": ["46i"]}], "net_reaction": {"about": "That bond's reaction with the neutral reagent, between separate molecules in the continuum with no explicit water, each at 1 mol/L but for water, which is pure. Against eight measured equilibria, ωB97M-V's net reactions are 28 kJ/mol (109%) too favourable for the four in which HF replaces a borate's OH, and 6 (47%) off on average for the rest.", "smiles": "C[Si](O[SiH3])(O[SiH3])O[SiH3] + NO >> C + NO[Si](O[SiH3])(O[SiH3])O[SiH3]", "free_energy_at_25_C_kJ_per_mol": {"ωB97M-V": -83.4, "PBE0-D3(BJ)": -74.4, "r²SCAN-D4": -87.2, "LC-ωPBE-D3(BJ)": -75.6, "CCSD(T)": -85.9, "ωB97M-V in C-PCM": -87.9}, "energy_without_thermal_terms_by_ωB97M-V_kJ_per_mol": -90.2}, "other_saddles_or_held_points": {"about": "These are the structures' own B3LYP-D4 energies, with no thermal terms, above the reactants' complex. None is on the paths above.", "list": [{"between": ["intermediate 3", "a side reaction's product"], "is_a_saddle": true, "energy_kJ_per_mol": 20.0, "changing_bonds_ang": ["Si–O 2.55", "Si–O 2.83"]}, {"between": ["an adduct", "a side reaction's product"], "is_a_saddle": true, "energy_kJ_per_mol": 21.5, "changing_bonds_ang": ["Si–N 2.63"]}, {"between": ["intermediate 3", "an adduct"], "is_a_saddle": true, "energy_kJ_per_mol": 79.9, "changing_bonds_ang": ["Si–O 2.29", "Si–N 1.93"]}, {"between": ["intermediate 3", "intermediate 1"], "is_a_saddle": true, "energy_kJ_per_mol": 86.2, "changing_bonds_ang": ["Si–O 2.21", "Si–O 2.01", "O–H 1.13", "O–H 1.32", "O–H 1.46", "O–H 1.06"]}]}, "starts_in_the_search": 7961, "doubts": ["Some of these results are doubtful; see the notes after them."], "series": ["Si–CH₃, with OH or OSiH₃ on the centre, in which what changes is the number of OSiH₃ groups on the centre", "Si(OSiH₃)₃–CH₃ with each etchant"], "structures_ang": {"the separate cluster": ["C -0.436 2.514 -1.015", "Si -0.142 0.832 -0.345", "O -1.552 0.116 0.077", "Si -2.288 -0.923 1.121", "O 0.814 0.897 0.982", "Si 1.932 0.108 1.898", "O 0.594 -0.116 -1.459", "Si 0.783 -1.652 -2.021", "H 0.515 2.979 -1.320", "H -0.908 3.155 -0.255", "H -1.099 2.469 -1.893", "H -1.984 -0.538 2.520", "H -1.806 -2.304 0.877", "H -3.748 -0.852 0.884", "H 2.375 1.025 2.972", "H 1.325 -1.108 2.493", "H 3.090 -0.284 1.059", "H -0.543 -2.267 -2.273", "H 1.557 -1.586 -3.281", "H 1.519 -2.465 -1.022"], "the reactants' complex": ["Si -1.954 -2.043 -1.088", "O -1.354 -0.734 -0.271", "Si -0.936 0.835 -0.506", "O 0.442 0.847 -1.379", "Si 1.475 1.741 -2.302", "O -0.586 1.462 0.963", "Si -1.194 1.742 2.474", "C -2.281 1.772 -1.340", "O 2.288 -0.983 1.272", "N 2.303 -1.533 -0.050", "O 2.458 1.580 1.177", "O 0.967 -3.850 0.412", "O -0.008 -1.674 2.238", "H -0.956 -2.525 -2.070", "H -2.252 -3.094 -0.093", "H -3.195 -1.651 -1.798", "H 2.790 1.065 -2.305", "H 0.949 1.817 -3.686", "H 1.603 3.111 -1.750", "H -2.264 0.764 2.780", "H -0.089 1.620 3.449", "H -1.751 3.114 2.520", "H -1.983 2.822 -1.492", "H -2.513 1.333 -2.323", "H -3.199 1.758 -0.730", "H 1.811 -0.875 -0.666", "H 3.275 -1.531 -0.375", "H 1.534 1.841 1.037", "H 2.407 0.554 1.212", "H 1.505 -3.040 0.132", "H 0.425 -3.480 1.132", "H -0.625 -1.374 1.552", "H 0.909 -1.388 1.876"], "saddle 1": ["Si -1.848 -1.956 0.397", "O -0.740 -0.764 0.157", "Si -0.531 0.431 -0.967", "O -0.224 1.900 -0.298", "Si 1.041 2.877 0.084", "O -2.134 0.664 -1.437", "Si -3.358 1.642 -0.958", "C 0.303 0.002 -2.563", "O 1.796 -0.205 2.416", "N 0.505 0.220 2.870", "O 1.792 0.013 -0.103", "O 1.852 -2.949 2.184", "O 2.030 -2.518 -0.570", "H -1.972 -2.803 -0.816", "H -3.180 -1.390 0.726", "H -1.377 -2.781 1.532", "H 1.580 2.604 1.435", "H 0.501 4.261 0.081", "H 2.127 2.805 -0.923", "H -3.159 3.028 -1.453", "H -3.475 1.685 0.523", "H -4.622 1.110 -1.524", "H 0.673 -1.033 -2.547", "H -0.400 0.109 -3.404", "H 1.166 0.659 -2.742", "H -0.156 -0.045 2.131", "H 0.522 1.245 2.865", "H 2.533 0.459 -0.534", "H 1.845 -0.048 1.384", "H 1.891 -2.948 1.200", "H 1.825 -1.984 2.389", "H 1.270 -2.782 -1.108", "H 1.922 -1.506 -0.427"], "intermediate 1": ["Si 0.692 -0.884 -2.867", "O 0.922 -0.886 -1.228", "Si -0.218 -0.441 -0.028", "O -1.254 0.174 -1.434", "Si -2.772 0.188 -1.992", "O -0.081 1.182 0.482", "Si -0.427 2.558 -0.359", "C -1.616 -1.563 0.542", "O 3.522 -0.269 -0.602", "N 3.428 0.062 0.786", "O 0.149 -1.176 3.781", "O 0.854 -0.992 1.245", "O -0.011 1.597 3.254", "H -0.446 -1.725 -3.306", "H 0.607 0.464 -3.474", "H 1.931 -1.515 -3.404", "H -2.865 1.117 -3.153", "H -3.758 0.644 -0.972", "H -3.218 -1.156 -2.459", "H -1.879 2.791 -0.554", "H 0.083 3.668 0.490", "H 0.272 2.629 -1.663", "H -1.360 -2.171 1.421", "H -2.508 -0.964 0.788", "H -1.910 -2.245 -0.274", "H 3.617 1.067 0.854", "H 4.218 -0.409 1.236", "H 0.005 0.681 3.602", "H 0.000 1.461 2.281", "H 1.748 -0.575 1.225", "H 2.608 -0.559 -0.841", "H -0.725 -1.591 3.819", "H 0.390 -1.164 2.805"], "saddle 2": ["Si 0.595 2.996 -1.388", "O 0.196 1.770 -0.400", "Si 0.245 -0.015 -0.519", "O -0.005 -1.732 -0.127", "Si 0.835 -2.572 1.001", "O 1.504 -0.023 0.709", "Si 2.104 1.151 1.654", "C 1.341 -0.203 -2.063", "O -1.122 0.209 1.437", "N -1.703 1.466 1.417", "O -1.597 -3.131 -1.769", "O -1.318 0.060 -1.291", "O -3.034 -1.582 1.204", "H 0.324 4.276 -0.679", "H 2.033 2.978 -1.768", "H -0.199 2.995 -2.648", "H 0.661 -2.108 2.400", "H 2.286 -2.709 0.711", "H 0.276 -3.956 0.954", "H 1.094 1.872 2.474", "H 2.874 2.177 0.897", "H 3.058 0.513 2.606", "H 1.057 0.501 -2.864", "H 1.241 -1.216 -2.488", "H 2.409 -0.041 -1.847", "H -1.165 2.037 0.726", "H -2.692 1.436 1.126", "H -3.512 -1.530 2.043", "H -2.289 -0.910 1.291", "H -1.734 -0.809 -1.361", "H -0.967 -2.660 -1.162", "H -1.137 -3.165 -2.620", "H -1.659 1.923 2.339"], "intermediate 2": ["Si -1.804 1.005 -1.284", "O -0.456 0.127 -1.100", "Si 0.565 -0.300 0.355", "O -0.170 1.065 1.288", "Si 0.472 2.549 1.512", "O 1.809 0.813 -0.336", "Si 1.950 1.375 -1.850", "C 1.800 -0.826 1.736", "O 1.221 -1.748 -0.679", "N 0.467 -2.139 -1.784", "O -0.749 -1.407 0.917", "O -1.300 -3.690 -0.222", "O -2.453 0.568 2.603", "H -1.625 2.453 -1.000", "H -2.930 0.528 -0.433", "H -2.245 0.888 -2.703", "H 0.568 3.378 0.285", "H -0.443 3.272 2.442", "H 1.812 2.524 2.158", "H 1.945 0.307 -2.891", "H 0.935 2.387 -2.254", "H 3.274 2.059 -1.959", "H 2.639 -1.422 1.339", "H 2.244 0.057 2.223", "H 1.318 -1.427 2.524", "H -0.171 -2.919 -1.517", "H 1.086 -2.423 -2.553", "H -0.113 -1.313 -2.055", "H -1.484 -0.954 1.352", "H -1.162 -2.814 0.263", "H -2.219 -3.673 -0.527", "H -3.163 0.873 2.020", "H -1.616 0.825 2.131"], "saddle 3": ["Si 1.699 -2.319 0.441", "O 1.358 -0.801 -0.005", "Si 0.071 0.376 0.176", "O 0.082 0.764 -1.505", "Si 0.779 -0.009 -2.754", "O 1.196 1.595 0.694", "Si 2.822 1.547 0.777", "C 0.008 -0.295 2.528", "O -1.201 -0.923 -0.180", "N -1.930 -1.269 0.951", "O -3.002 -0.342 -2.180", "O -1.272 1.447 0.566", "O -2.837 2.367 -1.389", "H 2.393 -3.017 -0.676", "H 2.610 -2.354 1.619", "H 0.492 -3.115 0.791", "H 0.433 -1.454 -2.829", "H 0.285 0.628 -4.006", "H 2.263 0.102 -2.768", "H 3.339 0.552 1.755", "H 3.277 2.888 1.241", "H 3.480 1.291 -0.531", "H 1.082 -0.070 2.502", "H -0.067 -1.250 3.087", "H -0.476 0.483 3.144", "H -1.161 -0.852 1.757", "H -2.051 -2.287 0.990", "H -2.847 -0.806 0.953", "H -2.282 2.860 -2.010", "H -0.964 2.189 1.102", "H -3.052 0.629 -2.042", "H -2.210 2.054 -0.674", "H -2.316 -0.608 -1.523"], "the products' complex": ["Si 0.878 -1.852 1.215", "O -0.095 -0.921 0.259", "Si 0.283 0.532 -0.521", "O 1.950 0.462 0.056", "Si 2.906 1.421 0.954", "O 0.816 0.379 -2.109", "Si 2.333 0.125 -2.689", "C -1.510 0.507 3.262", "O -1.363 0.642 -1.246", "N -2.392 1.115 -0.374", "O -2.384 -1.035 -3.011", "O 0.030 1.949 0.343", "O -2.372 -2.380 -0.501", "H 0.011 -2.951 1.711", "H 1.998 -2.458 0.456", "H 1.410 -1.126 2.391", "H 3.080 2.773 0.356", "H 2.406 1.599 2.344", "H 4.249 0.786 1.036", "H 2.931 -1.141 -2.201", "H 3.259 1.249 -2.403", "H 2.193 0.023 -4.166", "H -1.732 -0.331 2.586", "H -1.811 0.247 4.287", "H -0.432 0.717 3.234", "H -2.063 1.396 2.928", "H -2.823 0.288 0.055", "H -3.104 1.513 -0.992", "H -2.497 -2.075 -1.423", "H -0.934 2.134 0.351", "H -1.938 -0.375 -2.405", "H -1.606 -1.844 -0.200", "H -1.677 -1.370 -3.582"], "intermediate 3": ["Si 2.800 1.021 -1.259", "O 1.209 0.898 -0.872", "Si 0.367 -0.338 -0.089", "O 0.402 -0.279 1.598", "Si 1.498 -0.878 2.664", "O 1.843 -1.354 -0.089", "Si 2.452 -2.769 -0.584", "C -0.650 -1.608 -1.028", "O -1.109 0.758 -0.047", "N -0.971 2.035 0.568", "O -3.353 3.306 0.067", "O -2.824 1.398 -2.070", "O -3.285 -0.267 1.187", "H 2.969 2.357 -1.890", "H 3.238 0.001 -2.245", "H 3.688 0.965 -0.073", "H 2.852 -0.299 2.488", "H 1.592 -2.359 2.627", "H 1.012 -0.492 4.015", "H 3.878 -2.861 -0.169", "H 1.732 -3.933 0.006", "H 2.399 -2.923 -2.065", "H -0.676 -2.553 -0.460", "H -1.686 -1.303 -1.230", "H -0.164 -1.829 -1.992", "H -0.671 1.861 1.534", "H -0.171 2.487 0.111", "H -2.482 2.874 0.330", "H -4.010 2.926 0.668", "H -2.145 1.059 -1.436", "H -3.231 2.119 -1.553", "H -2.486 0.084 0.713", "H -4.017 -0.104 0.575"]}, "notes_on_the_results": {"doubts": ["The structures' own method gives a barrier 36 kJ/mol higher, so ωB97M-V's own saddle may lie elsewhere."]}, "run_times": ["search by a learned potential (OrbMol-v2) plus a model of solvation (33 atoms): 748 s on 32 vCPUs (AMD EPYC).", "convergence of saddles, with the descents to their ends, by B3LYP-D4 in C-PCM water, in PySCF, 7 runs (33 atoms): 678 to 1,598 s each on 16 vCPUs (AMD EPYC, Intel Xeon).", "relaxation of the lowest candidates by B3LYP-D4 in C-PCM water, in PySCF, 5 runs (33 atoms): 695 to 850 s each on 16 vCPUs (AMD EPYC, Intel Xeon).", "vibrations by B3LYP-D4 in C-PCM water, in PySCF, 8 runs (33 atoms): 818 to 1,926 s each on 32 vCPUs (AMD EPYC, Intel Xeon).", "search by a learned potential (OrbMol-v2) plus a model of solvation, 3 runs (13 to 20 atoms): 217 to 353 s each on 16 vCPUs (AMD EPYC).", "relaxation of the lowest candidates by B3LYP-D4 in C-PCM water, in PySCF, 2 runs (20 atoms): 205 to 252 s each on 8 vCPUs (AMD EPYC).", "vibrations by B3LYP-D4 in C-PCM water, in PySCF, 2 runs (20 atoms): 328 to 373 s each on 16 vCPUs (AMD EPYC, Intel Xeon).", "relaxation of the lowest candidates by B3LYP-D4 in C-PCM water, in PySCF, 3 runs (5 to 13 atoms): 18 to 147 s each on 4 vCPUs (AMD EPYC).", "vibrations by B3LYP-D4 in C-PCM water, in PySCF, 3 runs (5 to 13 atoms): 10 to 181 s each on 4 vCPUs (AMD EPYC).", "search by a learned potential (OrbMol-v2) plus a model of solvation, 2 runs (5 atoms): 12 to 72 s each on 4 vCPUs (AMD EPYC).", "def2-TZVPD single points in PySCF, in four functionals in SMD water, and in ωB97M-V also in C-PCM and a vacuum, 8 runs (33 atoms): 722 to 1,156 s each on 8 vCPUs (AMD EPYC, Intel Xeon).", "def2-TZVPD single points in PySCF, in four functionals in SMD water, and in ωB97M-V also in C-PCM and a vacuum, 5 runs (5 to 20 atoms): 22 to 467 s each on 4 vCPUs (AMD EPYC, Intel Xeon)."]}